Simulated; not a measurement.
{"material": "amorphous SiO₂/largely crystalline HfO₂ with an oxide layer of 75% Sr and 25% Ta", "family": "dipole layers between amorphous silica and largely crystalline hafnia", "design": {"dopant": "Sr", "codopant": "Ta", "share": 25}, "added_cations_1e14_per_cm2": {"Sr": 5.44, "Ta": 1.81}, "method": "Learned potentials made this structure. NEP89 quenched the two films, and PET-MAD relaxed them, and then, with every mass set to 25 u, melted the middle of the stack at 5000 K, held it at 3200 K for 4.5 ps, cooled it to 1400 K in 9 ps and then to 100 K, and relaxed it. r²SCAN at 500 eV (PAW, Γ point, dipole correction) then relaxed it for up to 12 steps, towards 0.12 eV/Å. Atoms tagged 0 stayed where the potentials put them, and those tagged 2 moved as one body. The undoped stacks' and crystalline oxides' values were calculated beforehand in the DFT code, with the same PAW files. A threshold shift is the vacuum step of a blank, which is the same stack with a layer of HfO₂, less this stack's.", "check_against_measurements": "This method missed its check: for six elements, differences between mean shifts were 0.32 V off, where 0.25 was allowed and predicting no change gives 0.44. That supports a large change's direction, and not its size. The other quantities are unchecked. Measured with Sr alone, in other stacks: the most negative of five caps of unknown dose (Kirsch et al., Applied Physics Letters, 2008), whose shifts were 0.25 to 0.6 V in size (Sivasubramani et al., VLSI Symposium 2007).", "limits": "There is no silicon channel, gate metal or fixed charge, and the layer was put at the interface by hand. The potentials have no explicit long-range electrostatics. PET-MAD's energies favour large dipoles more than r²SCAN's do, so it probably exaggerates differences between layers. The slab's free faces can set its gap. The melt's height is fixed by an assumed volume for each oxide, which the added thickness mostly repeats.", "note": "This is one small glass. Its step scatters from glass to glass by 0.6 to 1.2 V, depending on the layer, so only the mean of many is a prediction. A state's shares are as the DFT code divides it among the atoms, and another division would give other shares.", "zero_of_the_shifts": "The blank only adds HfO₂ to HfO₂, which should shift nothing, yet its vacuum step lies 0.26 ± 0.05 V from that of the stack with no layer, for an unknown cause. So the zero of these shifts is unsure by about that much, and those from the blank were mostly more negative than the measured ones.", "threshold_shift_of_all_cells_V": {"mean": -0.908, "standard_error": 0.078, "cells": 128, "mean_from_the_stack_with_no_layer": -0.643}, "r2SCAN": {"vacuum_step_hafnia_less_silica_eV": -1.412, "slab_gap_eV": 3.679, "highest_filled_state_shares": {"O": 0.95, "Si": 0.02, "Hf": 0.01, "Ta": 0.0, "Sr": 0.03}, "lowest_empty_state_shares": {"O": 0.37, "Si": 0.0, "Hf": 0.11, "Ta": 0.51, "Sr": 0.01}, "threshold_shift_V": -0.591, "largest_force_left_eV_per_angstrom": 0.083, "dopants": {"Sr": {"effective_coordination_number": 6.04, "oxygen_bond_angstrom": 2.565, "share_of_its_oxygens_on_Si": 0.63, "share_of_its_oxygens_on_Hf": 0.56}, "Ta": {"effective_coordination_number": 5.13, "oxygen_bond_angstrom": 1.952, "share_of_its_oxygens_on_Si": 0.0, "share_of_its_oxygens_on_Hf": 0.9}}, "Si_O_Si_bridges": 42, "oxygens_on_one_Si": 13, "O_O_bonds": 0}, "structure_from_the_learned_potentials": {"cell_angstrom": [10.5, 10.5, 30.0], "elements": "O O Si O Si Si Si O O O O Si O O O O O O O Si O Si O Si O Si Si O O Si O Si O O O O O Si O O Si O Si Si O O Si O O O O Si Si O O O Si O Si O O O O O O O O Si O Si Si O Hf O O Hf O Hf O O Hf O Hf O O O O O Hf Hf O O Hf O O O O Hf O O Hf O O O O O O O Hf Hf O O O O Hf O Hf O Hf Hf O O Hf Hf Hf O O Hf O O Hf O Hf O O O O Hf O Hf O O O O Ta Sr O O O O O O Ta Sr Sr Sr O O O Sr O O Sr", "tags": "0111000110110110100101010110110110111100010001011111101100011000100111012211111112222121122112112121121111221221212222211222112122222111221121211111111111111111111", "positions_angstrom": [[1.367, 3.552, 9.244], [0.816, 3.606, 11.874], [6.809, 5.004, 9.756], [3.082, 3.081, 13.705], [2.68, 0.043, 7.449], [1.785, 3.06, 7.748], [7.221, 2.867, 6.132], [5.231, 2.226, 12.537], [8.161, 8.962, 11.746], [1.906, 1.447, 7.681], [5.114, 10.016, 12.75], [4.247, 8.672, 12.464], [5.672, 4.278, 8.836], [4.555, 4.809, 12.463], [5.179, 7.383, 12.82], [3.459, 10.0, 8.795], [2.213, 2.53, 16.1], [0.466, 3.497, 6.822], [2.461, 7.602, 8.774], [2.047, 2.185, 14.53], [6.526, 1.433, 5.731], [2.759, 9.648, 14.828], [8.234, 2.994, 7.485], [7.908, 10.107, 10.67], [9.153, 5.465, 6.755], [5.665, 5.961, 12.254], [6.019, 5.568, 16.34], [6.089, 9.77, 6.965], [6.89, 0.758, 11.241], [6.074, 0.846, 12.622], [8.081, 5.749, 9.073], [0.34, 10.395, 10.692], [0.499, 2.634, 14.168], [5.876, 3.805, 6.345], [9.923, 4.848, 19.312], [0.577, 5.248, 14.335], [5.981, 6.074, 10.665], [1.621, 2.837, 10.692], [10.291, 7.312, 8.068], [7.688, 7.738, 7.543], [4.943, 3.433, 7.656], [6.004, 1.6, 19.054], [8.811, 6.591, 7.876], [9.366, 3.856, 6.602], [3.839, 0.305, 6.301], [3.763, 8.498, 10.936], [5.399, 0.698, 6.698], [3.198, 3.0, 11.063], [9.649, 5.433, 12.281], [7.075, 5.514, 12.979], [5.742, 7.038, 15.764], [0.016, 4.113, 13.218], [8.23, 4.635, 12.238], [5.242, 8.067, 8.755], [7.58, 4.053, 10.871], [1.622, 8.86, 15.705], [3.756, 8.474, 9.326], [8.5, 3.417, 5.213], [6.584, 8.789, 8.133], [1.259, 1.259, 10.587], [0.486, 9.76, 12.139], [1.533, 9.385, 7.152], [3.312, 3.668, 7.446], [7.314, 9.8, 9.182], [7.047, 0.906, 13.892], [0.505, 9.265, 9.545], [5.182, 1.82, 7.888], [0.235, 5.531, 15.976], [8.887, 3.441, 13.213], [4.04, 3.281, 12.418], [1.046, 8.33, 8.331], [9.31, 0.484, 10.519], [8.384, 9.603, 23.253], [4.886, 0.538, 24.78], [4.91, 4.047, 21.132], [1.504, 10.492, 19.253], [1.177, 6.77, 20.557], [2.962, 2.653, 20.668], [8.4, 9.311, 21.137], [3.244, 4.008, 19.193], [10.069, 3.022, 20.511], [10.131, 5.47, 22.971], [1.38, 4.351, 23.257], [3.134, 0.215, 22.968], [3.132, 5.462, 22.962], [4.742, 1.482, 21.116], [10.134, 0.22, 22.96], [4.103, 9.68, 15.687], [1.5, 5.198, 19.149], [6.634, 6.938, 24.353], [1.382, 0.537, 24.781], [1.466, 5.578, 17.085], [3.014, 7.864, 20.67], [1.379, 2.979, 24.731], [1.165, 1.476, 20.639], [9.366, 9.524, 14.916], [4.879, 2.98, 24.735], [8.03, 5.478, 18.896], [3.132, 2.936, 22.775], [8.432, 9.625, 17.503], [6.651, 2.777, 20.678], [8.381, 5.79, 24.787], [3.13, 6.555, 19.091], [1.423, 9.339, 21.098], [1.399, 4.072, 21.085], [3.269, 9.31, 19.167], [10.132, 8.193, 22.774], [6.633, 8.192, 22.77], [6.707, 8.14, 20.576], [10.134, 6.94, 24.359], [4.883, 5.789, 24.776], [8.457, 1.773, 19.855], [10.134, 2.944, 22.773], [0.847, 3.042, 18.737], [3.134, 6.935, 24.35], [3.133, 8.188, 22.766], [10.134, 1.687, 24.355], [6.635, 0.219, 22.963], [6.634, 1.685, 24.358], [0.355, 2.451, 17.002], [8.324, 3.987, 21.168], [8.384, 0.537, 24.781], [1.383, 9.602, 23.252], [3.133, 1.685, 24.359], [10.101, 8.146, 20.631], [9.924, 4.159, 16.308], [8.382, 8.232, 24.726], [4.855, 5.445, 19.549], [4.882, 8.23, 24.724], [8.385, 2.979, 24.728], [4.882, 4.347, 23.256], [6.634, 5.466, 22.965], [8.383, 4.354, 23.258], [3.252, 1.264, 19.031], [6.368, 9.664, 19.16], [8.526, 6.966, 20.255], [1.385, 8.23, 24.725], [4.884, 9.601, 23.252], [4.872, 9.385, 21.159], [10.238, 9.026, 16.573], [1.385, 5.789, 24.782], [6.501, 1.02, 16.703], [6.628, 2.94, 22.777], [0.22, 8.869, 18.843], [7.672, 0.724, 18.095], [7.682, 2.937, 15.376], [4.823, 6.918, 20.977], [6.573, 4.151, 19.213], [5.793, 4.213, 15.477], [4.831, 5.325, 17.482], [10.041, 7.0, 16.099], [8.924, 1.859, 17.201], [4.777, 0.173, 19.724], [9.422, 0.755, 13.231], [4.477, 2.816, 17.096], [3.521, 7.428, 16.8], [6.412, 6.772, 19.094], [7.553, 5.45, 16.98], [2.988, 8.71, 13.475], [9.926, 7.832, 13.079], [2.191, 0.6, 14.295], [0.7, 0.432, 17.424], [6.553, 9.35, 15.34]]}, "structure_after_r2SCAN": {"cell_angstrom": [10.5, 10.5, 30.0], "elements": "O O Si O Si Si Si O O O O Si O O O O O O O Si O Si O Si O Si Si O O Si O Si O O O O O Si O O Si O Si Si O O Si O O O O Si Si O O O Si O Si O O O O O O O O Si O Si Si O Hf O O Hf O Hf O O Hf O Hf O O O O O Hf Hf O O Hf O O O O Hf O O Hf O O O O O O O Hf Hf O O O O Hf O Hf O Hf Hf O O Hf Hf Hf O O Hf O O Hf O Hf O O O O Hf O Hf O O O O Ta Sr O O O O O O Ta Sr Sr Sr O O O Sr O O Sr", "tags": "0111000110110110100101010110110110111100010001011111101100011000100111012211111112222121122112112121121111221221212222211222112122222111221121211111111111111111111", "positions_angstrom": [[1.367, 3.552, 9.244], [0.709, 3.581, 11.824], [6.793, 5.007, 9.754], [2.941, 2.916, 13.743], [2.68, 0.043, 7.449], [1.785, 3.06, 7.748], [7.221, 2.867, 6.132], [5.154, 2.185, 12.581], [8.108, 8.895, 11.724], [1.906, 1.447, 7.681], [4.937, 9.963, 12.8], [4.124, 8.596, 12.475], [5.672, 4.278, 8.836], [4.398, 4.753, 12.479], [5.086, 7.323, 12.828], [3.459, 10.0, 8.795], [1.855, 2.339, 16.074], [0.466, 3.497, 6.822], [2.461, 7.602, 8.774], [1.834, 2.025, 14.488], [6.526, 1.433, 5.731], [2.482, 9.46, 14.808], [8.234, 2.994, 7.485], [7.847, 10.068, 10.683], [9.153, 5.465, 6.755], [5.541, 5.878, 12.271], [5.581, 5.316, 16.272], [6.089, 9.77, 6.965], [6.776, 0.657, 11.28], [5.937, 0.766, 12.648], [8.081, 5.749, 9.073], [0.277, 10.376, 10.7], [0.32, 2.454, 14.021], [5.876, 3.805, 6.345], [9.444, 4.526, 19.245], [0.413, 5.044, 14.331], [5.937, 6.032, 10.698], [1.556, 2.804, 10.685], [10.291, 7.312, 8.068], [7.688, 7.738, 7.543], [4.943, 3.433, 7.656], [5.538, 1.266, 18.977], [8.811, 6.591, 7.876], [9.366, 3.856, 6.602], [3.839, 0.305, 6.301], [3.717, 8.463, 10.928], [5.399, 0.698, 6.698], [3.12, 2.926, 11.105], [9.5, 5.339, 12.291], [6.92, 5.369, 13.016], [5.343, 6.803, 15.734], [-0.141, 3.968, 13.17], [8.093, 4.54, 12.244], [5.242, 8.067, 8.755], [7.51, 4.0, 10.837], [1.265, 8.646, 15.553], [3.756, 8.474, 9.326], [8.5, 3.417, 5.213], [6.584, 8.789, 8.133], [1.181, 1.237, 10.56], [0.408, 9.726, 12.14], [1.533, 9.385, 7.152], [3.312, 3.668, 7.446], [7.314, 9.8, 9.182], [6.894, 0.768, 13.922], [0.505, 9.265, 9.545], [5.182, 1.82, 7.888], [-0.109, 5.292, 15.911], [8.725, 3.318, 13.172], [3.922, 3.205, 12.481], [1.046, 8.33, 8.331], [9.237, 0.456, 10.551], [7.875, 9.241, 23.167], [4.377, 0.176, 24.694], [4.417, 3.694, 21.047], [1.036, 10.173, 19.17], [0.679, 6.458, 20.477], [2.483, 2.325, 20.574], [7.902, 8.986, 21.054], [2.776, 3.694, 19.119], [9.583, 2.702, 20.426], [9.622, 5.109, 22.886], [0.87, 3.99, 23.171], [2.625, -0.147, 22.883], [2.623, 5.1, 22.876], [4.259, 1.13, 21.039], [9.625, -0.142, 22.875], [3.758, 9.455, 15.764], [1.027, 4.884, 19.091], [6.124, 6.576, 24.268], [0.872, 0.175, 24.696], [1.051, 5.33, 17.071], [2.534, 7.545, 20.588], [0.87, 2.617, 24.646], [0.658, 1.154, 20.53], [9.059, 9.301, 14.827], [4.369, 2.618, 24.649], [7.55, 5.137, 18.855], [2.622, 2.574, 22.689], [7.997, 9.387, 17.344], [6.147, 2.444, 20.589], [7.872, 5.429, 24.702], [2.657, 6.238, 19.036], [0.939, 9.018, 21.008], [0.915, 3.73, 21.005], [2.792, 8.979, 19.072], [9.623, 7.832, 22.689], [6.123, 7.83, 22.685], [6.227, 7.823, 20.487], [9.624, 6.579, 24.274], [4.374, 5.427, 24.691], [7.991, 1.463, 19.74], [9.625, 2.582, 22.688], [0.385, 2.754, 18.648], [2.625, 6.574, 24.264], [2.624, 7.826, 22.68], [9.625, 1.325, 24.269], [6.125, -0.143, 22.878], [6.125, 1.323, 24.273], [-0.038, 2.18, 16.906], [7.816, 3.657, 21.072], [7.875, 0.175, 24.695], [0.874, 9.24, 23.167], [2.624, 1.323, 24.274], [9.617, 7.831, 20.544], [9.57, 3.907, 16.169], [7.873, 7.87, 24.641], [4.372, 5.129, 19.478], [4.373, 7.868, 24.638], [7.876, 2.617, 24.643], [4.373, 3.986, 23.17], [6.125, 5.105, 22.879], [7.874, 3.992, 23.173], [2.775, 0.943, 18.964], [5.897, 9.339, 19.058], [8.054, 6.65, 20.177], [0.876, 7.869, 24.64], [4.375, 9.24, 23.167], [4.378, 9.04, 21.063], [9.869, 8.78, 16.483], [0.876, 5.428, 24.697], [6.09, 0.831, 16.605], [6.119, 2.578, 22.692], [-0.265, 8.574, 18.747], [7.246, 0.478, 17.979], [7.338, 2.842, 15.299], [4.338, 6.58, 20.91], [6.071, 3.813, 19.122], [5.359, 3.99, 15.37], [4.386, 5.058, 17.405], [9.683, 6.756, 15.998], [8.525, 1.619, 17.113], [4.305, -0.162, 19.634], [9.222, 0.6, 13.237], [4.106, 2.559, 17.036], [3.118, 7.176, 16.765], [5.945, 6.445, 19.033], [7.112, 5.127, 16.926], [2.831, 8.57, 13.442], [9.87, 7.741, 13.019], [2.007, 0.44, 14.278], [0.304, 0.148, 17.32], [6.235, 9.111, 15.276]]}, "run_times": ["melt and quench of 2 cells with the learned potential PET-MAD, 64 runs (163 atoms): 2,571 to 5,003 s each on 4 vCPUs (AMD EPYC, Intel Xeon).", "r²SCAN relaxation, 128 runs (163 atoms): 130 to 856 s each on 16 vCPUs (AMD EPYC, Intel Xeon).", "HSE06 single point, 4 runs (163 atoms): 419 to 709 s each on 16 vCPUs (AMD EPYC, Intel Xeon)."]}